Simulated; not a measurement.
{"step": "Ge–H + HF → Ge–F + H₂", "site": "a dangling bond on Ge, backed by three Ge", "place": "0.9 Å into the Ge from interface 1, Ge(001) under GeO₂", "stack": "GeO₂ on Ge(001)", "series": ["a molecule that takes the H off one passivated site (at H98, a dangling bond on Ge, backed by three Ge) in a stack of GeO₂ on Ge(001), by the molecule", "the step X–H + HF → X–F + H₂ (X is the site's own atom), at the dangling bonds in a stack of GeO₂ on Ge(001)"], "model": "The clean cell has 193 atoms and is 11.4 × 11.4 Å in the plane. It repeats 18 Å of Ge and 11 Å of amorphous GeO₂, with no vacuum. In the plane the Ge has r²SCAN's lattice constant (a = 5.677 Å). The film is one small, fully bonded network of about 3.6 g/cm³, which stands in for the glass. The channel's atoms with one, two and three bonds to O number 4, 4 and 0 at interface 1, and 1, 4 and 3 at interface 2. The cell is one of 48 networks that were annealed by switching bonds under a model of springs, with six H atoms on chosen sorts of site. The learned potential PET-MAD relaxed the lowest, and r²SCAN chose among eight for a low energy, a clean gap, a small field in the channel and a usual density. The cell was aged until 47 anneals and pushes with PET-MAD proposed nothing that r²SCAN put 0.01 eV lower. r²SCAN then relaxed its atoms and its period. A real interface has many local structures, and this is only one.", "method": "Plane-wave PAW DFT in our DFT code, with waves that fade out about a cutoff of 510 eV and end at 561, the one k-point (¼, ¼, ¼) and 0.01 eV of Gaussian smearing. A model of springs sketched routes for this step, with its possible partners and the sides from which they meet. A learned potential followed those, and proposed 2 routes. The meta-GGA r²SCAN took a single point at each one's top, and relaxed the ends of each, with all atoms free in a fixed lattice. It ran a climbing-image nudged elastic band of five inner images on 2 of them, and the one with about the lowest top is given, with a preference for the named bonds and for low ends. The screened hybrid HSE06 then relaxed that route's ends and band again. The values in the double range-separated hybrid HISS are single points on HSE06's structures. The values in r²SCAN+rVV10 and the GGA RPBE are single points on r²SCAN's structures. The periodic images of each stage's fitted dipole are removed by this study's own model of layered dielectrics. Every functional's start, top and end were solved with a search for lower electronic states. This is one step at one site of one model, and another mechanism can be lower. The energies have no vibrations, tunnelling or temperature.", "known_errors": "Against 10 measured activation energies of H₂'s reaction with dangling bonds and of the H's loss, with zero-point terms, HSE06 was 0.35 eV off on average (16% of their size). That missed our marks, but beat predicting no change between like cases. The others' mean misses were: HISS 0.36 eV (17%), r²SCAN 0.39 eV (18%). At the Si and Ge of a channel, its barriers counted from H₂ in the gas were on average 0.33 eV too low (21%), and its energies to free an H atom 0.48 eV too high (18%). Some of the measured barriers count from H₂ dissolved in the oxide, which could move that first error by 0.1 eV (6%) either way. Those are all in Si, SiGe, SiC or SiO₂, and no other material's, passivant's or step's energy was checked. In 162 cases drawn at random, a wider search from another seed found a top over 0.1 eV lower in r²SCAN for 11, by up to 1.05 eV (65% of its barrier). In 124 cases, VASP's r²SCAN barrier on the same structures differed by 0.01 eV on average (0.9%). A site alone was relaxed once from the clean stack's structure, with no search for lower forms. ", "notes": ["In HSE06 an atom over 5 Å away moves by over 0.4 Å between the ends, so the energies may include a change in the stack itself."], "conventions": "The reaction energy is the end's less the start's. Each is this route's own local minimum, with the reactants or the products side by side, and their lowest form can lie well under it. Atoms keep their numbers in the clean stack, but for added ones and the site's own H, which follow those, and z runs across the layers. Each near atom is given in one periodic image, so a bond may cross the cell's edge. An IAO charge is an atom's charge in our DFT code's intrinsic atomic orbitals.", "bonds_in_HSE06": {"broken": ["Ge93–H194", "F195–H196"], "formed": ["Ge93–F195", "H194–H196"]}, "barrier_eV": {"HSE06": 1.77, "HISS": 1.88, "r²SCAN": 1.7, "r²SCAN+rVV10": 1.71, "RPBE": 1.58}, "reverse_barrier_eV": {"HSE06": 1.45, "HISS": 1.59, "r²SCAN": 1.42, "r²SCAN+rVV10": 1.4, "RPBE": 1.36}, "reaction_energy_eV": {"HSE06": 0.32, "HISS": 0.29, "r²SCAN": 0.28, "r²SCAN+rVV10": 0.3, "RPBE": 0.22}, "eV over the neutral passivated site alone and HF in the gas": {"start": {"HSE06": 0.01, "HISS": 0.0, "r²SCAN": -0.25, "r²SCAN+rVV10": -0.42, "RPBE": 0.32}, "top": {"HSE06": 1.78, "HISS": 1.88, "r²SCAN": 1.46, "r²SCAN+rVV10": 1.28, "RPBE": 1.89}, "end": {"HSE06": 0.33, "HISS": 0.29, "r²SCAN": 0.04, "r²SCAN+rVV10": -0.12, "RPBE": 0.53}}, "eV over the neutral passivated site alone and H₂ in the gas": {"start": {"HSE06": -0.15, "HISS": -0.15, "r²SCAN": -0.2, "r²SCAN+rVV10": -0.32, "RPBE": 0.14}, "top": {"HSE06": 1.62, "HISS": 1.73, "r²SCAN": 1.5, "r²SCAN+rVV10": 1.38, "RPBE": 1.72}, "end": {"HSE06": 0.17, "HISS": 0.14, "r²SCAN": 0.08, "r²SCAN+rVV10": -0.02, "RPBE": 0.36}}, "reaction_energy_between_the_separated_parts_eV": {"HSE06": 0.16, "HISS": 0.15, "r²SCAN": -0.05, "r²SCAN+rVV10": -0.1, "RPBE": 0.18}, "agreement_of_the_functionals": {"spread_of_the_barrier": "0.30 eV, or 17% of HSE06's barrier", "all_give_the_reaction_energy_one_sign": true}, "paths": {"HSE06": {"distance_along_it_angstrom": [0.0, 1.28, 2.47, 3.55, 4.58, 5.67, 6.66], "uncorrected_energy_eV": [0.0, 0.27, 1.77, 0.72, 0.45, 0.36, 0.32], "lengths_angstrom": {"Ge93–H194": [1.52, 1.54, 1.8, 2.46, 2.89, 3.12, 3.21], "Ge93–F195": [3.09, 2.92, 2.13, 1.79, 1.76, 1.76, 1.75], "H194–H196": [1.98, 1.6, 0.92, 0.75, 0.74, 0.74, 0.74], "F195–H196": [0.96, 0.94, 1.3, 1.98, 2.21, 2.43, 2.95]}}, "r²SCAN": {"distance_along_it_angstrom": [0.0, 0.98, 1.85, 2.77, 4.18, 5.46, 6.66], "uncorrected_energy_eV": [0.0, 0.08, 0.45, 1.7, 0.51, 0.34, 0.28], "lengths_angstrom": {"Ge93–H194": [1.52, 1.53, 1.56, 1.8, 2.65, 3.05, 3.15], "Ge93–F195": [3.14, 2.99, 2.8, 2.14, 1.78, 1.76, 1.76], "H194–H196": [2.0, 1.88, 1.49, 0.91, 0.75, 0.74, 0.74], "F195–H196": [0.97, 0.95, 0.95, 1.32, 2.11, 2.35, 2.92]}}}, "hydrogen's_vibrations_in_r²SCAN": {"moving_atoms_with_all_others_held": ["H194", "H196"], "harmonic_modes_per_cm": {"start": [524, 666, 776, 1011, 2138, 3002], "top": ["993i", 333, 989, 1015, 1471, 2228], "end": [211, 250, 322, 329, 376, 4415]}, "zero_point_energy_to_add_eV": {"barrier": {"H": -0.129, "D": -0.091}, "reverse_barrier": {"H": 0.008, "D": 0.006}, "reaction_energy": {"H": -0.137, "D": -0.097}}}, "rates": {"about": "Estimates as (kT/h) exp(−barrier/kT), with any zero-point term above, and with no entropy or tunnelling. They are for atoms that already lie as at that end, so the supply of a reactant isn't in them. A barrier under 0.15 eV has none, nor has a path with no top between its ends, or an end that is held or that lies over a dip. The isotope ratio is from the harmonic partition functions of the modes above. An error of 0.1 eV is a factor of 18 at 125 °C, and of 6 at 400 °C.", "forward at 125 °C": {"log10_per_second": {"HSE06": -7.9, "HISS": -9.2, "r²SCAN": -7.0, "r²SCAN+rVV10": -7.1, "RPBE": -5.4}, "spread_in_decades": 3.8, "rate_over_that_with_D_for_every_moving_H": 3.2}, "forward at 400 °C": {"log10_per_second": {"HSE06": 0.9, "HISS": 0.0, "r²SCAN": 1.4, "r²SCAN+rVV10": 1.3, "RPBE": 2.3}, "spread_in_decades": 2.3, "rate_over_that_with_D_for_every_moving_H": 2.1}, "reverse at 125 °C": {"log10_per_second": {"HSE06": -5.5, "HISS": -7.3, "r²SCAN": -5.2, "r²SCAN+rVV10": -4.9, "RPBE": -4.4}, "spread_in_decades": 2.9, "rate_over_that_with_D_for_every_moving_H": 2.0}, "reverse at 400 °C": {"log10_per_second": {"HSE06": 2.2, "HISS": 1.2, "r²SCAN": 2.5, "r²SCAN+rVV10": 2.6, "RPBE": 2.9}, "spread_in_decades": 1.7, "rate_over_that_with_D_for_every_moving_H": 2.0}}, "electrons_in_HSE06": {"gap of Ge, eV": 0.67, "start": {"iao_charges": {"H194": -0.02, "F195": -0.52, "H196": 0.44, "Ge93": 0.04}}, "top": {"iao_charges": {"H194": -0.07, "F195": -0.58, "H196": 0.27, "Ge93": 0.33}}, "end": {"iao_charges": {"H194": 0.0, "F195": -0.52, "H196": 0.0, "Ge93": 0.5}}}, "ends_in_HSE06": {"start": [{"atom": "H194", "bonds_angstrom": {"Ge93": 1.523}}, {"atom": "F195", "bonds_angstrom": {"H196": 0.959}}, {"atom": "H196", "bonds_angstrom": {"F195": 0.959}}, {"atom": "Ge93", "bonds_angstrom": {"H194": 1.523, "Ge87": 2.389, "Ge97": 2.44, "Ge82": 2.468}, "bond_angles_degrees": [103.6, 106.7, 108.5, 109.5, 113.3, 115.3]}], "end": [{"atom": "H194", "bonds_angstrom": {"H196": 0.742}}, {"atom": "F195", "bonds_angstrom": {"Ge93": 1.752}}, {"atom": "H196", "bonds_angstrom": {"H194": 0.742}}, {"atom": "Ge93", "bonds_angstrom": {"F195": 1.752, "Ge87": 2.406, "Ge82": 2.441, "Ge97": 2.459}, "bond_angles_degrees": [96.7, 107.9, 108.4, 113.3, 113.5, 115.1]}]}, "near_atoms_in_HSE06_angstrom": {"start": {"H196": [-0.28, 1.46, 0.22], "H194": [0.19, -0.28, -0.61], "F195": [-1.2, 1.41, 0.49], "Ge93": [-0.88, -0.98, -1.44], "O182": [1.3, 1.65, 0.06], "Ge127": [1.52, 2.45, 1.62], "O133": [1.21, 1.3, 2.88], "Ge97": [-2.21, -2.31, 0.12], "O139": [-1.17, -0.08, 3.13], "Ge94": [1.93, 2.24, -1.53], "O134": [-2.94, -0.97, 1.0], "O164": [0.24, 3.64, 1.56], "O150": [1.49, -3.18, -0.12], "Ge82": [-2.37, 0.58, -2.61], "Ge87": [0.38, -2.24, -3.03], "O183": [-1.39, -3.27, 1.36], "O192": [3.87, -0.5, 0.08], "Ge118": [-2.81, -0.45, 2.64], "Ge112": [-0.26, 1.22, 3.83], "O146": [2.85, -2.18, 2.22], "O170": [-2.5, 3.66, -0.88], "Ge90": [-3.58, 2.35, -1.36], "Ge122": [2.29, -3.61, 1.37], "Ge119": [-1.24, 3.81, 2.5], "Ge131": [4.21, -1.25, 1.62], "O158": [-4.39, 1.86, 0.14], "O144": [-2.81, 3.5, 1.86], "Ge115": [-4.09, 2.34, 1.79], "O185": [1.06, -4.54, 2.15]}, "top, those over 0.1 Å from the start": {"H196": [0.0, 0.0, 0.0], "H194": [0.45, -0.75, -0.28], "F195": [-1.07, 0.75, -0.03], "Ge93": [-0.99, -0.92, -1.34], "O182": [1.63, 1.51, 0.04], "Ge127": [1.38, 2.36, 1.53], "O133": [1.13, 1.21, 2.82], "Ge97": [-2.28, -2.37, 0.17], "O139": [-1.28, -0.07, 3.09], "Ge94": [2.05, 2.23, -1.51], "O134": [-3.08, -1.08, 1.05], "O164": [-0.06, 3.34, 1.3], "Ge87": [0.41, -2.14, -2.94], "Ge118": [-2.92, -0.48, 2.66], "O170": [-2.46, 3.62, -0.79], "Ge119": [-1.36, 3.72, 2.41], "O144": [-3.01, 3.48, 1.95], "Ge115": [-4.24, 2.28, 1.76]}, "end, those over 0.1 Å from the start": {"H196": [0.35, -1.28, 1.75], "H194": [0.65, -0.95, 1.16], "F195": [-0.08, 0.23, -0.74], "Ge93": [-1.04, -0.98, -1.56], "O182": [1.82, 1.54, 0.2], "Ge127": [1.39, 2.41, 1.63], "O133": [1.15, 1.33, 2.97], "O139": [-1.29, 0.08, 3.16], "Ge94": [2.04, 2.18, -1.42], "O164": [-0.13, 3.23, 1.3], "O150": [1.57, -3.3, -0.12], "Ge82": [-2.5, 0.58, -2.75], "O192": [3.94, -0.6, 0.07], "Ge112": [-0.33, 1.32, 3.9], "O146": [2.9, -2.29, 2.23], "O170": [-2.43, 3.54, -0.81], "Ge122": [2.34, -3.71, 1.38], "Ge119": [-1.4, 3.74, 2.42], "O158": [-4.37, 1.76, 0.08], "O144": [-3.04, 3.47, 1.96], "Ge115": [-4.28, 2.27, 1.74]}}, "other_routes_in_r²SCAN": ["Its top lies 0.14 eV over the given one's."], "run_times": ["r²SCAN relaxation in our DFT code (193 atoms): 119 s on 16 vCPUs (AMD EPYC).", "r²SCAN single point with a search for lower states in our DFT code, 5 runs (193 to 195 atoms): 159 to 390 s each on 16 vCPUs (AMD EPYC, Intel Xeon, Intel Xeon 6975P-C).", "sketches of the reaction's routes from a model of springs: 4 s on 2 vCPUs (Intel Xeon).", "searches for saddles and their ends with a learned potential, and not DFT (195 atoms): 19 s on one shared H100.", "r²SCAN single point in our DFT code, 2 runs (195 atoms): 51 to 88 s each on 16 vCPUs (AMD EPYC, Intel Xeon 6975P-C).", "r²SCAN relaxation of a reaction's end in our DFT code, 5 runs (193 to 195 atoms): 179 to 711 s each on 16 vCPUs (AMD EPYC, AMD EPYC 9755, Intel Xeon, Intel Xeon 6975P-C).", "r²SCAN elastic band in our DFT code, 2 runs (195 atoms): 1,198 to 1,442 s each on 32 vCPUs (AMD EPYC 9755, Intel Xeon).", "HSE06 relaxation in our DFT code (193 atoms): 317 s on 32 vCPUs (AMD EPYC).", "HSE06 single point with a search for lower states in our DFT code (193 atoms): 48 s on one H200.", "HSE06 relaxation of a reaction's end in our DFT code, 2 runs (195 atoms): 329 to 531 s each on 32 vCPUs (AMD EPYC 9755, Intel Xeon).", "HSE06 elastic band in our DFT code (195 atoms): 123 s on one H100.", "HSE06 single point with a search for lower states in our DFT code, 4 runs (193 to 195 atoms): 43 to 44 s each on one H100.", "HSE06 relaxation of a reaction's end in our DFT code (193 atoms): 19 s on one H100.", "HISS single point with a search for lower states in our DFT code, 4 runs (193 to 195 atoms): 58 to 61 s each on one H100.", "HISS single point with a search for lower states in our DFT code (193 atoms): 60 s on one H200.", "RPBE single point with a search for lower states in our DFT code, 5 runs (193 to 195 atoms): 115 to 381 s each on 16 vCPUs (AMD EPYC, AMD EPYC 9755, Intel Xeon).", "r²SCAN+rVV10 single point with a search for lower states in our DFT code, 5 runs (193 to 195 atoms): 213 to 540 s each on 16 vCPUs (AMD EPYC, Intel Xeon, Intel Xeon 6975P-C).", "r²SCAN displacements of hydrogen in our DFT code, 3 runs (195 atoms): 561 to 1,248 s each on 16 vCPUs (Intel Xeon)."]}